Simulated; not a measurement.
{"formula": "CeSc3(BO3)4", "space_group": "R32", "property": "surface energy and band edges", "of": {"face": "(1 1 -2 3)", "terminations": ["O, with half a plane of O at 0.12 Å, Ce at 0.33 Å, half a plane of B at 0.44 Å, half a plane of O at 0.85 Å, half a plane of O at 1.05 Å, BO at 1.23 Å, half a plane of Sc at 1.38 Å and O at 1.91 Å beneath it as cut", "2 O, with B at 0.33 Å, half a plane of Sc at 0.44 Å, half a plane of O at 0.83 Å, half a plane of O at 0.98 Å, Sc at 1.27 Å, half a plane of B at 1.38 Å, O at 1.62 Å, half a plane of O at 1.71 Å and O at 2.24 Å beneath it as cut"]}, "method": {"name": "r²SCAN+U (U = 1 eV on Ce) on a slab", "program": "dft"}, "notes": ["The cut isn't flat, but goes round some atoms.", "The cut breaks 9.5 Sc–O (2.06 to 2.13 Å) and 3.2 Ce–O (2.46 Å) bonds per nm², for the two new faces together.", "The slab's two sides differ, so its energy and stress are their means, and any pair of numbers is in the order of the terminations.", "In the slab's middle, the orbitals that have a U started from the crystal's own filling. Near its faces they went on from a thinner slab's, which had started from that too. The free atoms were slightly shaken. The outer ions' other fillings weren't searched, and one may lie lower.", "The slab is bare and stoichiometric. A learned potential (PET-OMat) chose its cut and starting positions, from which r²SCAN+U relaxed it, with its middle held.", "The remaining notes are on the crystal's structure and ground state.", "In our tests on UO₂, CeO₂ and CeF₃, the gap in r²SCAN+U was about 1 to 3 eV too narrow (against the measured gaps in Chen and Kaltsoyannis, J. Phys. Chem. C 126, 11426, 2022; Lukens et al., Chemical Science, 2023; and Itoh et al., Journal of Luminescence, 2009).", "r²SCAN+U can choose the wrong magnetic order, or give one to a crystal that really has none."], "caution": "Some of these results are doubtful; see the notes after them.", "structure": {"cell": {"a": 9.818, "c": 7.959}, "sites": [["Ce", "3a", 0, 0, 0], ["Sc", "9d", 0.4515, 0, 0], ["B", "3b", 0, 0, 0.5], ["B", "9e", 0.5503, 0, 0.5], ["O", "9e", 0.1404, 0, 0.5], ["O", "9e", 0.4101, 0, 0.5], ["O", "18f", 0.0206, 0.8082, 0.1812]], "relaxed_in": "r²SCAN+U (U = 1 eV on Ce)", "starting_structure": "a measured one from the Crystallography Open Database", "slab": {"atoms": 160, "thickness_A": 18.7, "surface_cell": {"a": 6.26, "b": 15.23, "gamma": 84.6}}}, "values": {"mean_surface_energy_J_per_m2": null, "ionisation_energy_eV": null, "electron_affinity_eV": null}, "ground_state": {"method": "r²SCAN+U", "program": "dft", "energy_above_hull_meV_per_atom": 0, "magnetic_order": "ferromagnetic", "kind_of_order_is_decided_in_this_method": false}, "notes_on_the_results": {"notes": ["The slab, or the cell that it's set against, may not have kept the crystal's state of spins and orbitals. So its figures are unreliable, and none is given as a value.", "The remaining notes are on the crystal's structure and ground state.", "Learned potentials relaxed some other structures of this formula and put them higher, and DFT didn't calculate them, so one may still be lower.", "The magnetic order is undecided, since the lowest states are too close to rank with confidence."], "on_the_method": {"known_error": "None applies, since it gives no value."}}, "run_times": {"this_property": ["The learned potential PET-OMat, first guess at the structure, which DFT may not use (20 atoms): 9 s on 4 vCPUs (Intel Xeon).", "The learned potential PET-OMat, screening and relaxations of candidate slabs, 5 runs: from 12 s (at most 96 atoms) to 17 min (at most 200 atoms, 6 faces) on 16 vCPUs (AMD EPYC), summing to 33 min.", "r²SCAN+U single point, 9 runs (spin-polarised, cell with vacuum): from 21 s (40 atoms, 4 k-points) to 18 min (100 atoms, 8 k-points) on 16 vCPUs, summing to 70 min.", "r²SCAN+U single point, 3 runs (20 atoms, spin-polarised): from 2.1 min (80 k-points) to 3.6 min (88 k-points) on 4 vCPUs (Intel Xeon), summing to 8.7 min.", "r²SCAN+U single point, 3 runs (160 atoms, 8 k-points, spin-polarised, cell with vacuum): 23 to 91 min each on 32 vCPUs (Intel Xeon), summing to 3.2 h.", "r²SCAN+U relaxation in a fixed cell, 8 runs (spin-polarised): from 2.8 min (20 atoms, 80 k-points, 5 steps) to 1.7 h (100 atoms, 6 k-points, cell with vacuum, 10 steps) on 16 vCPUs, summing to 3.4 h.", "r²SCAN+U relaxation in a fixed cell, 2 runs (6 k-points, spin-polarised, cell with vacuum, 9 steps): 95 min (160 atoms) and 3.1 h (100 atoms) on 32 vCPUs (Intel Xeon).", "r²SCAN+U single point with band energies (60 atoms, 16 k-points, bands at 20 k-points, spin-polarised, cell with vacuum): 8.4 min on 16 vCPUs (Intel Xeon).", "r²SCAN+U single point with band energies (20 atoms, 54 k-points, bands at 1 k-point, spin-polarised): 69 s on 4 vCPUs (Intel Xeon).", "r²SCAN+U single point with band energies (100 atoms, 12 k-points, bands at 17 k-points, spin-polarised, cell with vacuum): 15 min on 32 vCPUs (Intel Xeon).", "HSE06 single point, 3 runs (spin-polarised): from 2.5 min (20 atoms, 54 k-points) to 2.8 h (60 atoms, 4 k-points, cell with vacuum) on 16 vCPUs (Intel Xeon), summing to 3.2 h.", "r²SCAN+U relaxation in a fixed cell, with its SCF unconverged (100 atoms, 6 k-points, spin-polarised, cell with vacuum): 25 min on 16 vCPUs (AMD EPYC).", "r²SCAN+U relaxation in a fixed cell, with its SCF unconverged, 2 runs (160 atoms, 6 k-points, spin-polarised, cell with vacuum, 8 steps): 1.8 to 2.6 h each on 32 vCPUs (Intel Xeon).", "r²SCAN+U single point with band energies, out of memory (160 atoms, 8 k-points, bands at 17 k-points, spin-polarised, cell with vacuum): 15 min on 32 vCPUs (Intel Xeon).", "r²SCAN+U relaxation in a fixed cell, out of memory (160 atoms, 6 k-points, spin-polarised, cell with vacuum): 11 s on 32 vCPUs (Intel Xeon).", "Together these used 550 vCPU-hours.", "These runs were for 4 cuts of its faces together."]}}